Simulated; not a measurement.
{"formula": "AgCdInS3", "space_group": "Cm", "property": "point defect", "of": {"defect": "Ag vacancy"}, "method": {"name": "HSE06 supercell at one k-point, with the atoms held where r²SCAN+rVV10 left them after a search in PBEsol, and corrected for its size", "program": "VASP 6.6.1, with our DFT code for the band gap and the permittivities, and pydefect 0.10.1 for the correction"}, "notes": ["Charges from +1 to −1 were calculated, in a supercell of 48 atoms whose images lie 10.0 Å apart. There, at one mean-value k-point, away from Γ, VASP relaxed eight defect structures with PBEsol, and then, with r²SCAN+rVV10, the best at each charge that the defect held. A relaxation stops, often at its first step in the second functional, once it is predicted to gain under 4 meV more in the first or 8 meV in the second, and that gain is counted. One that runs out of steps may have up to 50 meV left. The size correction (after Kumagai and Oba) uses a static permittivity of 9.2 to 10.3 by axis.", "Only the nearest neighbours are listed, so longer bonds may be left out.", "The remaining notes are on the crystal's structure and ground state.", "r²SCAN+rVV10 puts Cu's and Ag's filled d levels too high, so such a compound's gap is typically 0.6 to 1.1 eV too narrow, and can close."], "caution": "Some of these results are doubtful; see the notes after them.", "structure": {"cell": {"a": 13.647, "b": 4.076, "c": 5.87, "beta": 115.59}, "sites": [["Ag", "2a", 0, 0, 0], ["Cd", "2a", 0.3358, 0, 0.3373], ["In", "2a", 0.6627, 0, 0.6511], ["S", "2a", 0.167, 0, 0.9073], ["S", "2a", 0.5004, 0, 0.2547], ["S", "2a", 0.829, 0, 0.5848]], "relaxed_in": "r²SCAN+rVV10", "starting_structure": "a calculated one, made by putting other elements into a structure from the Materials Project or the Crystallography Open Database and relaxing it with the learned potential PET-OMat"}, "values": {"host_band_gap_eV": 1.25, "stable_charges": null, "transition_levels": [{"charges": "+1/0", "above_valence_band_eV": null, "below_conduction_band_eV": null}, {"charges": "0/-1", "above_valence_band_eV": null, "below_conduction_band_eV": null}]}, "ground_state": {"method": "r²SCAN+rVV10", "program": "our DFT code", "energy_above_hull_meV_per_atom": 20, "magnetic_order": "none"}, "notes_on_the_results": {"notes": ["VASP then ran HSE06 on three of the defect's structures and on the perfect cell, with the atoms held. Those are the states that were stable in r²SCAN or might become so, and the hybrid hasn't tested any other charge. The valence-band top is the perfect cell's highest level, moved by r²SCAN's step from its k-point to the true top, and the gap of 1.3 eV is HSE06's by our DFT code.", "As the Fermi level rises through the gap, the defect's charge seems to go from +1 to 0, then −1. (+1/0) isn't settled: at a charge of 0, the search for a trapped hole found only one that has at most a quarter of its orbital on any one atom, and whose depth this method can't give. The charge of +1 may not be stable at all, since the state at a charge of 0 may lie lower. (0/−1) isn't settled: at a charge of 0, the search for a trapped hole found only one that has at most a quarter of its orbital on any one atom, and whose depth this method can't give. Whatever that state's energy, the charges +1 and −1 cross 0.12 eV above the valence-band top and 1.13 eV below the conduction-band bottom, so the acceptor level is at least that deep.", "Counting from the valence-band top, the study from r²SCAN+rVV10's energies, in the same gap, has (0/−1) not settled.", "At a charge of −1, its 4 nearest S (at first 2.53 to 2.56 Å away) move about 0.2 Å inwards. At a charge of +1, one S atom nearby moves 1.0 Å towards the site, and then has 1 S at 2.11 Å, while one other S atom moves 1.0 Å towards the site.", "These further numbers aren't settled. By HSE06's own states, at +1, 0 and −1, (0/−1) lies 0.03 eV inside the valence band. The energy of a hole in a wide orbital depends on the cell. At its one k-point, the perfect crystal's highest filled level lies 0.33 eV below the valence-band top, and the hole gains up to 0.11 eV by exchange with itself."], "on_the_method": {"known_error": "This sort of defect wasn't checked systematically, but donors' levels deeper than 0.1 eV were 0.3 eV from measured ones on average, and anion vacancies' 0.5 eV."}}, "run_times": {"this_property": ["Our DFT code, r²SCAN single point, 2 runs (6 atoms): 6 s (64 k-points) and 18 s (243 k-points) on 4 vCPUs (Intel Xeon).", "Our DFT code, r²SCAN single point with band energies, 2 runs (6 atoms, 144 k-points): 10 s (bands at 10 k-points) and 29 s (bands at 283 k-points) on 4 vCPUs (Intel Xeon).", "Our DFT code, HSE06 single point with band energies (6 atoms, 135 k-points, bands at 1 k-point): 2.4 min on 16 vCPUs (Intel Xeon).", "Our DFT code, r²SCAN single point with band energies (6 atoms, 135 k-points, bands at 4 k-points): 5 s on 4 vCPUs (Intel Xeon 6975P-C).", "Our DFT code, r²SCAN DFPT Γ-point phonons, permittivity and Born charges with their ground state (6 atoms, 243 k-points, further k-points of its own for the field's response): 7 s on one H100 GPU.", "pydefect, finite-size charge corrections, 17 runs: 2 to 4 s each on 4 vCPUs (AMD EPYC), summing to 45 s.", "Its runs, timed or not, include those on the perfect crystal, and the semilocal search for the defect's structures."]}}